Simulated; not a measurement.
{"formula": "Ca2Pd3Sn2", "space_group": "C2/m", "property": "Bader charges", "method": {"name": "r²SCAN, with Bader's analysis of the density", "program": "our DFT code", "known_error": "In our tests on over 100 crystals, our DFT code's and VASP's mean charges of an element differed by 0.01 e in the median, and by about 0.3 e at most, in perchlorates, where our DFT code's match a calculation with all the electrons."}, "notes": ["Sites are numbered by element in the order of the structure's list, and are given only where an element's atoms differ by 0.05 e or more.", "A Bader charge is not an oxidation state: in a salt it's usually smaller, and in an alloy it also counts how the atoms share the space.", "Our own script averages the atoms' charges, and gives any maximum of the density on a bond between two like atoms of a non-metal or metalloid to those atoms.", "Electrons between the atoms, as in an electride, count as an atom's unless the density has a maximum there.", "The values leave out spin–orbit coupling."], "structure": {"cell": {"a": 11.596, "b": 3.98, "c": 7.284, "beta": 114.26}, "sites": [["Ca", "4i", 0.3834, 0, 0.2362], ["Pd", "2a", 0, 0, 0], ["Pd", "4i", 0.11, 0, 0.4387], ["Sn", "4i", 0.3396, 0, 0.7608]], "relaxed_in": "r²SCAN", "starting_structure": "a calculated one from the Alexandria database"}, "values": {"mean_charges_e": {"Ca": 1.39, "Pd": -0.86, "Sn": -0.09}, "charges_of_unlike_sites_e": {"Pd1": -0.79, "Pd2": -0.9}, "mean_basin_volumes_Å3": {"Ca": 14.3, "Pd": 24.0, "Sn": 26.4}}, "ground_state": {"method": "r²SCAN", "program": "our DFT code", "energy_above_hull_meV_per_atom": 77, "magnetic_order": "none"}, "run_times": {"this_property": ["Our DFT code, r²SCAN single point with Bader charges (7 atoms, 648 k-points): 11 s on 16 vCPUs (AMD EPYC)."]}}